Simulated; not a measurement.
{"material": "amorphous La₅₃Ti₃₅Y₁₂ oxide", "nominal_atomic_percent": {"La": 19.81, "O": 62.62, "Ti": 13.08, "Y": 4.49}, "how_its_cells_were_made": "The learned potential PET-MAD-S 1.6 cooled 6 melts of about 99 atoms (starting temperature 3900 to 4400 K) at 85 to 97 K/ps, with its pressure corrected to DFT's, to 45% of their starting temperature, and then to 300 K in a few ps. VASP, in r²SCAN+rVV10 without spin, then relaxed each glass's atoms and volume at 0 K. Springs kept the hot anions from pairing. So fast a quench leaves more disorder than a real glass has, and the composition may really crystallise or unmix.", "cell": "Number 2 of 6. One cell's values scatter about the glass's.", "atoms_in_the_cell": {"La": 19, "O": 62, "Ti": 13, "Y": 5}, "structure": {"method": "A learned potential's quench, last relaxed in r²SCAN+rVV10 by our DFT code.", "cubic_cell_side_angstrom": 11.232, "positions_angstrom": {"La": [[6.86, 2.62, 2.49], [9.39, 9.13, 8.26], [4.41, 1.25, 8.32], [5.19, 6.08, 2.55], [11.14, 2.64, 3.94], [4.15, 5.01, 9.41], [0.6, 6.36, 3.59], [9.31, 9.18, 4.39], [1.1, 0.25, 7.14], [3.76, 2.33, 4.52], [6.0, 10.08, 2.48], [9.67, 2.42, 8.16], [6.56, 3.91, 6.57], [10.32, 5.03, 0.85], [2.65, 8.04, 0.88], [5.85, 8.41, 10.29], [0.59, 5.93, 8.82], [7.2, 0.25, 6.32], [3.83, 1.35, 0.77]], "O": [[11.04, 9.52, 10.26], [9.7, 6.65, 7.98], [0.67, 3.45, 8.63], [1.83, 1.36, 3.77], [7.23, 7.52, 8.43], [7.91, 5.87, 5.8], [4.19, 8.37, 6.9], [5.73, 3.29, 8.84], [2.67, 2.11, 6.88], [3.76, 5.71, 0.4], [0.54, 7.15, 0.96], [1.47, 1.57, 0.48], [6.08, 10.93, 8.46], [1.43, 4.58, 10.92], [11.11, 4.83, 6.81], [10.84, 9.87, 6.33], [7.67, 0.88, 1.1], [8.1, 9.22, 10.48], [8.76, 9.67, 2.08], [9.4, 6.57, 10.53], [1.65, 10.25, 0.95], [8.27, 4.42, 8.59], [3.16, 2.65, 9.96], [2.12, 7.3, 5.22], [10.09, 0.39, 0.51], [4.96, 4.32, 4.66], [5.38, 8.03, 1.27], [8.05, 2.1, 10.0], [0.76, 4.31, 2.32], [7.81, 0.25, 3.76], [3.55, 3.44, 2.06], [7.25, 4.94, 2.91], [6.59, 5.58, 10.28], [5.39, 1.76, 6.25], [8.21, 3.81, 0.58], [5.22, 5.76, 7.26], [3.43, 9.34, 3.07], [8.88, 0.14, 8.29], [0.62, 0.92, 9.39], [9.52, 6.81, 2.47], [0.11, 2.21, 6.29], [4.73, 7.25, 4.58], [3.46, 7.83, 9.71], [5.38, 10.67, 0.09], [8.0, 9.2, 6.32], [10.52, 7.32, 5.53], [9.39, 2.32, 2.3], [2.23, 9.96, 5.49], [1.95, 4.12, 5.13], [2.75, 6.14, 2.63], [10.58, 0.12, 3.46], [1.29, 8.13, 7.7], [2.47, 5.08, 7.68], [2.9, 10.52, 8.45], [5.05, 1.07, 2.76], [0.41, 8.79, 3.85], [5.73, 2.93, 0.31], [10.53, 2.98, 10.78], [9.88, 4.98, 4.4], [7.39, 7.61, 3.97], [5.39, 9.83, 4.93], [8.27, 2.35, 6.34]], "Ti": [[3.87, 8.91, 4.84], [2.99, 8.74, 8.18], [8.14, 6.13, 9.21], [0.45, 11.11, 10.95], [6.88, 3.64, 10.34], [2.47, 4.7, 1.42], [1.45, 3.52, 6.82], [9.08, 0.26, 2.4], [1.32, 2.73, 10.27], [9.75, 5.85, 6.24], [8.36, 6.05, 3.73], [0.92, 8.6, 5.74], [9.15, 2.17, 0.35]], "Y": [[9.81, 8.41, 0.58], [6.41, 7.64, 6.2], [7.37, 0.03, 10.19], [3.58, 5.72, 5.79], [1.47, 10.59, 3.17]]}}, "density": {"method": "The volume that VASP's r²SCAN+rVV10 gave after the learned potential's quench.", "known_error": "It was 4% from the measured density (root mean square) in 45 oxide glasses and dense films.", "g_per_cm3": 5.51}, "thermal_conductivity": {"method": "Calculated by the harmonic theory of Allen and Feldman, in r²SCAN+rVV10 without spin, by our plane-wave PAW DFT code. That relaxed the cell's atoms again at its volume, to 0.003 eV/Å, and found its force constants by perturbation theory, at 500 eV and Γ. They were interpolated to 4×4×4 wavevectors, with the long-ranged forces of the Born charges. A mode's diffusivity sums its couplings to the others by the heat flux, and we gave that sum's delta function a Gaussian's standard deviation of 1 meV, which is four spacings of the lower half of the modes. The modes have Bose–Einstein statistics, and the structure is frozen at every temperature. Anharmonicity, the long free paths of sound waves, any electrons' heat and a film's interfaces are left out.", "known_error": "It usually reads low, and it failed its check on films. For about 55 bulk oxide glasses at room temperature, it gave a median 0.8 of the measured value, and 0.65 to 1.1 for eight in ten. About a quarter of those were measured as diffusivities, which we multiplied by our own heat capacities. For 19 oxide and nitride films the median was 0.8 too, but that range was 0.5 to 1.6, and it predicted the changes between one laboratory's films no better than assuming none. In–Zn and In–Ga–Zn oxides read 0.45 to 0.75, and no oxide of Hf or Zr could be checked. Other temperatures are nearly unchecked, and the cold values can be much lower still, as Si₃N₄'s was at 100 K.", "cautions": ["Some of these results are doubtful; see the notes after them."], "at_300_k_w_per_m_k": 0.783, "along_x_y_and_z_at_300_k_w_per_m_k": [0.79, 0.836, 0.721], "by_temperature_w_per_m_k": {"100 K": 0.396, "150 K": 0.548, "200 K": 0.656, "250 K": 0.731, "300 K": 0.783, "400 K": 0.846, "500 K": 0.88, "600 K": 0.9}, "notes_on_the_results": {"cautions": ["In this cell, some interpolated modes away from Γ are imaginary, and are left out."]}}, "dielectric_response": {"method": "Perturbation theory in r²SCAN+rVV10 by our DFT code, on a shifted 2×2×2 mesh, with the ions' part from the harmonic modes at Γ. One soft mode can dominate that part in a cell.", "known_error": "These weren't themselves checked against measurements. In 356 oxide cells both constants were a median 2% above those of a method in VASP, whose static constant erred by about 25% against measured oxides. That one was 1.6 to 1.8 times too high for five of nine films with much La or Zr, and only 0.4 to 0.6 of the four highest measured constants, those of Nb₂O₅, SrTa₂O₆, LaLuO₃ and a bismuth borate.", "electronic_dielectric_constant": 4.49, "static_dielectric_constant": 25.0, "mean_born_charges_e": {"La": 4.21, "O": -2.56, "Ti": 4.56, "Y": 3.88}}, "run_times": ["r²SCAN+rVV10 relaxation, perturbation theory with a field and Allen–Feldman sums in our DFT code (99 atoms): 686 s on 16 vCPUs (AMD EPYC)."]}